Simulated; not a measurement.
{"formula": "Au5Zn2Ga2", "space_group": "C2/m", "property": "relaxed structure and formation energy", "method": {"name": "r²SCAN", "program": "our DFT code", "known_error": "On alloys and other crystals with few anions or none in our tests, it missed measured formation enthalpies by 0.05 eV per atom and volumes by 1.5% on average. Its competing phases and elements may have used any of our builds. Put on one zero, their energies agreed within 0.13 meV per atom in nine of ten, but about one magnetic run in fifty ended in another state."}, "notes": ["The values with spin–orbit coupling rest on a further run, with no atom moved. All the others leave it out. In our tests on six compounds, our DFT code and VASP differed by 0.01 eV per atom on average in the coupling's effect on the formation energy.", "The hull is built from a list of measured and predicted phases of these elements, in the same method. Most of those were relaxed by a learned potential and then loosely by DFT, which in a few left the potential's cell as it was.", "In our tests the cohesive energies of 22 transition metals missed by 0.4 eV per atom on average, and a compound carries its elements' errors in proportion.", "The states at the Fermi level are averaged over about 0.1 eV.", "A label such as Au1 counts that element's sites, in the structure's order.", "The formation energy is relative to fcc Au, hcp Zn and α-Ga.", "Our list of phases has no other structure of this formula, so none was compared."], "caution": "Some of these results are doubtful; see the notes after them.", "values": {"formation_energy_eV_per_atom": -0.183, "energy_above_hull_meV_per_atom": 25, "cohesive_energy_eV_per_atom": 3.04, "band_gap_eV": 0.0, "states_at_fermi_level_per_eV_per_atom": 0.29, "unenhanced_sommerfeld_coefficient_mJ_per_K2_per_mol_of_atoms": 0.68, "density_g_per_cm3": 12.77, "volume_Å3_per_atom": 18.13, "magnetic_order": "none", "formation_energy_with_spin_orbit_eV_per_atom": -0.194, "band_gap_with_spin_orbit_eV": 0.0, "states_at_fermi_level_with_spin_orbit_per_eV_per_atom": 0.29, "dimensions_of_bonding": 3, "is_polar": false, "nearest_neighbours_Å": {"Au–Zn": 2.57, "Au–Ga": 2.58}, "neighbours": {"Au1": "2 Ga at 2.64 Å, 4 Zn at 2.71 Å and 2 Au at 2.80 Å", "Au2": "3 Ga (1 at 2.59 and 2 at 2.71 Å), 2 Zn at 2.71 Å and 4 Au (1 at 2.80, 1 at 2.83 and 2 at 2.94 Å)", "Au3": "2 Zn at 2.57 and 2.61 Å, 2 Ga at 2.58 Å and 5 Au (1 at 2.83, 2 at 2.94 and 2 at 3.21 Å)", "Zn": "6 Au (1 at 2.57, 1 at 2.61 and 4 at 2.71 Å) and 1 Zn at 2.80 Å", "Ga": "6 Au at 2.58 to 2.71 Å [distorted trigonal prism]"}, "shortest_distances_of_other_pairs_Å": {"Zn–Ga": 3.43, "Ga–Ga": 3.49}, "lowest_mixture_of_other_formulas": [{"formula": "AuGa", "space_group": "Pnma", "share_of_atoms": 0.444, "formation_energy_eV_per_atom": -0.219, "structure_is_from": "the Materials Project"}, {"formula": "Au5Zn3", "space_group": "Ibam", "share_of_atoms": 0.444, "formation_energy_eV_per_atom": -0.192, "structure_is_from": "the Materials Project"}, {"formula": "AuZn", "space_group": "P2_13", "share_of_atoms": 0.111, "formation_energy_eV_per_atom": -0.232, "structure_is_by_analogy": true}], "energy_above_that_mixture_meV_per_atom": 25}, "structure": {"cell": {"a": 13.57, "b": 3.555, "c": 6.77, "beta": 92.51}, "sites": [["Au", "2a", 0, 0, 0], ["Au", "4i", 0.1706, 0, 0.7813], ["Au", "4i", 0.3444, 0, 0.5647], ["Zn", "4i", 0.4766, 0, 0.2966], ["Ga", "4i", 0.1796, 0, 0.1647]], "relaxed_in": "r²SCAN", "before_relaxation": {"source": "a calculated one from the Alexandria database", "space_group": "C2/m", "cell": {"a": 14.821, "b": 4.021, "c": 5.738, "beta": 106.01}, "sites": [["Au", "2a", 0, 0, 0], ["Au", "4i", 0.1807, 0, 0.6895], ["Au", "4i", 0.3855, 0, 0.6808], ["Zn", "4i", 0.432, 0, 0.2487], ["Ga", "4i", 0.1999, 0, 0.157]]}}, "notes_on_the_results": {"notes": ["DFT reaches this structure both by itself and after a learned potential has taken the relaxation's first steps. No distortion of lower symmetry was looked for, except any that an order of spins or orbitals brings, so the crystal may be unstable against one.", "The crystal's relaxation moved far from the starting structure.", "The AuZn in the mixture lies 10 meV per atom below a measured form, which is in space group Pm-3m (COD 1510322).", "No lower state came from starting with parallel spins."]}, "run_times": {"relaxation_and_ground_state": ["The learned potential PET-MAD, first guess at the structure, which DFT may not use (9 atoms): 12 s on 4 vCPUs (Intel Xeon).", "Our DFT code, r²SCAN single point, 3 runs (9 atoms): from 12 s (64 k-points, spin-polarised) to 12 s (200 k-points, light settings) on 4 vCPUs (AMD EPYC), summing to 36 s.", "Our DFT code, r²SCAN single point, 3 runs (9 atoms): from 8 s (200 k-points, spin-polarised, light settings) to 11 s (600 k-points) on 16 vCPUs (AMD EPYC), summing to 27 s.", "Our DFT code, r²SCAN relaxation, 6 runs (9 atoms): from 7 s (120 k-points, 5 steps) to 38 s (240 k-points, 18 steps) on 16 vCPUs (AMD EPYC), summing to 2.0 min.", "Our DFT code, r²SCAN single point with band energies (9 atoms, 270 k-points, bands at 366 k-points): 11 s on 16 vCPUs (AMD EPYC).", "Our DFT code, r²SCAN single point with density of states (9 atoms, 128 k-points, 1,024-point k-mesh for the density of states): 13 s on 16 vCPUs (AMD EPYC).", "Our DFT code, r²SCAN+SOC single point with density of states (9 atoms, 128 k-points, 1,024-point k-mesh for the density of states): 33 s on 16 vCPUs (AMD EPYC).", "Together these used 57 vCPU-minutes."]}}